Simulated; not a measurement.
{"material": "Sn(100) on LaScO₃(001) (orthorhombic perovskite structure)", "family": "metal films on oxides and halides", "design": {"metal": "Sn(100)", "substrate": "LaScO3(001)"}, "interface": "Sn(100) on LaScO₃(001) (orthorhombic perovskite structure)", "metal_structure": "β-tin", "model": "A clean film on a clean face, at 0 K. It is strained to a common cell with at least six of its atoms to a layer, and never to a smaller one or a multiple of that, even where the two lattices match, so it usually meets the face at many different sites. The work of adhesion is the work to part them, or twice the metal's surface energy if that is less. The contact angle follows from it by the Young–Dupré equation.", "method": "r²SCAN+rVV10 with PAW at 450 eV, in the DFT code. The learned potential PET-MAD searched for the face's reconstruction and the film's placing, and DFT relaxed the lowest that it found, with the ceramic's lower half held and the film's outer layers rigid. There is no dipole correction. Each material's crystal and surface energy, and an insulator's band edges, were calculated once beforehand, and aren't among this design's timed runs.", "check_against_measurements": {"summary": "The work of adhesion was compared with published wetting, mostly read at second hand (Harding 1970, Ogino 1973, Li 1992, Gladkikh 2015, and others). Nearly all is of liquid drops, whose works were divided by 0.78, the median ratio of the liquids' measured tensions to the calculated surface energies. On 46 pairs, changes were 0.73 J/m² off, against 0.84 for predicting none, but changes of substrate alone were no better than predicting none, and Fe, Co and Ni on silica came out about 1 J/m² too low. So the least change is supported only for a change of metal. A single contact angle, fitted to all pairs, does better, at 0.60. Pairs that reacted in the laboratory were left out, though some are allowed here, such as Ti on MgO. The angle was not scored, and the height and the barrier are unchecked. Three pairs that were found later, on Y₂O₃ and BaTiO₃, were missed by 0.4 to 0.6 J/m², and leave those figures nearly as they are. Only 16 of the listed crystals were compared, so the rest are unchecked, as are films of Sb, Bi and compounds.", "properties": {"work of adhesion": {"bar": "missed, with an error in a change of 0.73 J/m² where at most 0.45 was allowed, and 73% of signs right where 80% were needed", "least_change_taken_as_resolved": "0.8 J/m²"}}, "failed": {"a work of adhesion's change between two substrates": "an error in a change of 0.68 J/m², against a bar of 0.45 and 0.60 for predicting no change"}}, "work_of_adhesion_J_per_m2": 0.81, "work_to_part_J_per_m2": 0.81, "work_to_part_before_sides_relax_J_per_m2": 1.17, "work_to_part_by_PET_MAD_J_per_m2": 0.55, "contact_angle_degrees": 68, "metal_surface_energy_J_per_m2": 0.59, "ceramic_surface_energy_mean_of_both_faces_J_per_m2": 1.52, "first_layer_above_highest_ceramic_atom_angstrom": 2.15, "first_layer_to_nearest_ceramic_atom": {"Sn–O": {"least_angstrom": 2.2, "mean_angstrom": 2.95}, "Sn–La": {"least_angstrom": 3.43, "mean_angstrom": 3.62}, "Sn–Sc": {"least_angstrom": 3.38, "mean_angstrom": 3.74}}, "in_the_top_angstrom_of_a_cell_of_the_bare_face": "3 O, 2 La and 2 Sc", "area_angstrom2": 93.2, "film_principal_strains": [0.0233, -0.0156], "angle_as_laid_between_film_shortest_in_plane_bond_and_face_shortest_repeat_degrees": 15.6, "k_mesh": [5, 2, 1], "electron_barrier_with_HSE06_edges_eV": 2.34, "ceramic_HSE06_gap_on_its_mesh_eV": 5.86, "barrier_range_over_the_middle_atoms_eV": 0.46, "barrier_definition": "The bulk's HSE06 conduction edge, lined up on the electrostatic potential at the slab's middle atoms, less the slab's r²SCAN+rVV10 Fermi level. The range is the span of those atoms' line-ups. That span is between single sites of a thin, relaxed slab, and isn't the mean's error. In 173 test designs the innermost atoms alone moved the mean by at most about 0.25 eV.", "bulk_HSE06_and_r2SCAN_edges_seconds_on_16_CPUs": 309, "crystals": ["LaScO₃ is indexed in Pnma, with a = 5.776 Å, b = 8.071 Å, c = 5.665 Å, as DFT relaxed it. It started from the Crystallography Open Database's entry 1532823, which PET-MAD relaxed first."], "structure_relaxed_by_PET_MAD": {"cell_angstrom": [[5.776, 0.0, 0.0], [0.0, 16.143, 0.0], [0.0, 0.0, 32.457]], "elements": ["O", "O", "O", "O", "O", "O", "La", "La", "Sc", "Sc", "Sc", "Sc", "La", "La", "O", "O", "O", "O", "O", "O", "O", "O", "O", "O", "O", "O", "La", "La", "Sc", "Sc", "Sc", "Sc", "La", "La", "O", "O", "O", "O", "O", "O", "O", "O", "O", "O", "O", "O", "La", "La", "Sc", "Sc", "Sc", "Sc", "La", "La", "O", "O", "O", "O", "O", "O", "O", "O", "O", "O", "O", "O", "La", "La", "Sc", "Sc", "Sc", "Sc", "La", "La", "O", "O", "O", "O", "O", "O", "Sn", "Sn", "Sn", "Sn", "Sn", "Sn", "Sn", "Sn", "Sn", "Sn", "Sn", "Sn", "Sn", "Sn", "Sn", "Sn", "Sn", "Sn", "Sn", "Sn", "Sn", "Sn", "Sn", "Sn", "Sn", "Sn", "Sn", "Sn", "Sn", "Sn", "Sn", "Sn", "Sn", "Sn", "Sn", "Sn", "Sn", "Sn", "Sn", "Sn"], "positions_angstrom": [[3.713, 4.114, 5.5], [3.713, 12.186, 5.5], [3.713, 8.003, 5.502], [3.713, 16.075, 5.502], [0.271, 2.022, 5.806], [0.271, 10.094, 5.806], [2.697, 6.058, 6.321], [2.697, 14.129, 6.321], [5.529, 0.083, 6.372], [5.529, 8.155, 6.372], [5.529, 3.96, 6.371], [5.529, 12.032, 6.371], [2.684, 2.023, 6.149], [2.684, 10.094, 6.149], [0.149, 6.058, 6.53], [0.149, 14.13, 6.53], [1.631, 3.757, 7.514], [1.631, 11.828, 7.514], [1.63, 0.295, 7.516], [1.63, 8.366, 7.516], [4.666, 3.684, 8.126], [4.666, 11.755, 8.126], [4.666, 0.357, 8.128], [4.666, 8.428, 8.128], [3.124, 6.056, 8.607], [3.124, 14.128, 8.607], [0.253, 2.021, 9.157], [0.253, 10.093, 9.157], [2.876, 16.142, 9.166], [2.876, 8.07, 9.166], [2.877, 4.042, 9.165], [2.877, 12.114, 9.165], [5.584, 6.056, 9.18], [5.584, 14.127, 9.18], [2.703, 2.02, 9.693], [2.703, 10.092, 9.693], [1.18, 4.453, 10.339], [1.18, 12.525, 10.339], [1.18, 7.654, 10.339], [1.18, 15.725, 10.339], [4.08, 4.445, 10.87], [4.076, 12.501, 10.891], [4.08, 7.673, 10.882], [4.079, 15.737, 10.872], [5.57, 2.021, 11.519], [5.576, 10.095, 11.53], [2.653, 6.057, 11.954], [2.653, 14.128, 11.953], [5.776, 16.148, 12.025], [5.78, 8.072, 12.049], [5.776, 4.045, 12.03], [5.781, 12.105, 12.05], [3.137, 2.03, 12.025], [3.141, 10.096, 12.029], [0.203, 6.06, 12.584], [0.207, 14.127, 12.551], [1.84, 3.75, 13.015], [1.847, 11.831, 13.053], [1.84, 0.287, 13.027], [1.86, 8.362, 13.012], [4.652, 3.762, 13.785], [4.691, 11.831, 13.865], [4.668, 0.263, 13.809], [4.674, 8.373, 13.834], [3.073, 6.054, 14.447], [3.073, 14.136, 14.441], [5.498, 2.038, 15.201], [5.511, 10.072, 15.272], [2.726, 0.055, 14.773], [2.731, 8.119, 14.772], [2.724, 3.988, 14.771], [2.728, 12.077, 14.803], [5.474, 6.022, 14.86], [5.518, 14.166, 14.813], [3.07, 2.016, 15.148], [3.024, 10.099, 15.183], [0.965, 4.116, 15.804], [0.995, 12.37, 15.896], [0.976, 7.854, 15.792], [0.967, 16.063, 15.832], [6.869, 13.067, 17.946], [6.866, 16.262, 17.987], [6.911, 20.328, 17.981], [6.94, 23.408, 17.872], [6.907, 26.29, 18.731], [3.933, 14.159, 17.966], [3.932, 17.419, 18.188], [4.019, 20.554, 17.933], [4.041, 23.856, 18.001], [3.968, 26.995, 18.208], [4.006, 11.375, 21.092], [3.973, 14.526, 20.887], [3.986, 17.767, 21.059], [3.993, 20.967, 20.887], [3.998, 24.162, 20.947], [6.884, 12.38, 21.129], [6.861, 15.508, 21.133], [6.871, 18.723, 21.101], [6.878, 21.905, 21.118], [6.881, 24.961, 21.269], [6.876, 13.01, 24.024], [6.876, 16.238, 24.024], [6.876, 19.467, 24.024], [6.876, 22.695, 24.024], [6.876, 25.924, 24.024], [3.988, 13.817, 24.024], [3.988, 17.045, 24.024], [3.988, 20.274, 24.024], [3.988, 23.502, 24.024], [3.988, 26.731, 24.024], [3.988, 11.395, 26.958], [3.988, 14.624, 26.958], [3.988, 17.852, 26.958], [3.988, 21.081, 26.958], [3.988, 24.31, 26.958], [6.876, 12.202, 26.958], [6.876, 15.431, 26.958], [6.876, 18.66, 26.958], [6.876, 21.888, 26.958], [6.876, 25.117, 26.958]]}, "structure_relaxed_by_DFT": {"cell_angstrom": [[5.776, 0.0, 0.0], [0.0, 16.143, 0.0], [0.0, 0.0, 32.457]], "elements": ["O", "O", "O", "O", "O", "O", "La", "La", "Sc", "Sc", "Sc", "Sc", "La", "La", "O", "O", "O", "O", "O", "O", "O", "O", "O", "O", "O", "O", "La", "La", "Sc", "Sc", "Sc", "Sc", "La", "La", "O", "O", "O", "O", "O", "O", "O", "O", "O", "O", "O", "O", "La", "La", "Sc", "Sc", "Sc", "Sc", "La", "La", "O", "O", "O", "O", "O", "O", "O", "O", "O", "O", "O", "O", "La", "La", "Sc", "Sc", "Sc", "Sc", "La", "La", "O", "O", "O", "O", "O", "O", "Sn", "Sn", "Sn", "Sn", "Sn", "Sn", "Sn", "Sn", "Sn", "Sn", "Sn", "Sn", "Sn", "Sn", "Sn", "Sn", "Sn", "Sn", "Sn", "Sn", "Sn", "Sn", "Sn", "Sn", "Sn", "Sn", "Sn", "Sn", "Sn", "Sn", "Sn", "Sn", "Sn", "Sn", "Sn", "Sn", "Sn", "Sn", "Sn", "Sn"], "positions_angstrom": [[3.713, 4.114, 5.5], [3.713, 12.186, 5.5], [3.713, 8.003, 5.502], [3.713, 16.075, 5.502], [0.271, 2.022, 5.806], [0.271, 10.094, 5.806], [2.697, 6.058, 6.321], [2.697, 14.129, 6.321], [5.529, 0.083, 6.372], [5.529, 8.155, 6.372], [5.529, 3.96, 6.371], [5.529, 12.032, 6.371], [2.684, 2.023, 6.149], [2.684, 10.094, 6.149], [0.149, 6.058, 6.53], [0.149, 14.13, 6.53], [1.631, 3.757, 7.514], [1.631, 11.828, 7.514], [1.63, 0.295, 7.516], [1.63, 8.366, 7.516], [4.666, 3.684, 8.126], [4.666, 11.755, 8.126], [4.666, 0.357, 8.128], [4.666, 8.428, 8.128], [3.124, 6.056, 8.607], [3.124, 14.128, 8.607], [0.253, 2.021, 9.157], [0.253, 10.093, 9.157], [2.876, 16.142, 9.166], [2.876, 8.07, 9.166], [2.877, 4.042, 9.165], [2.877, 12.114, 9.165], [5.584, 6.056, 9.18], [5.584, 14.127, 9.18], [2.703, 2.02, 9.693], [2.703, 10.092, 9.693], [1.18, 4.453, 10.339], [1.18, 12.525, 10.339], [1.18, 7.654, 10.339], [1.18, 15.725, 10.339], [4.08, 4.446, 10.849], [4.077, 12.506, 10.875], [4.081, 7.663, 10.867], [4.075, 15.733, 10.855], [5.59, 2.014, 11.529], [5.601, 10.087, 11.54], [2.661, 6.051, 11.968], [2.663, 14.119, 11.965], [5.771, 16.136, 12.011], [5.782, 8.059, 12.039], [5.774, 4.046, 12.017], [5.782, 12.098, 12.035], [3.128, 2.02, 12.058], [3.135, 10.08, 12.085], [0.181, 6.048, 12.568], [0.181, 14.12, 12.521], [1.817, 3.736, 13.027], [1.838, 11.854, 13.048], [1.81, 0.277, 13.049], [1.848, 8.326, 13.011], [4.632, 3.764, 13.741], [4.693, 11.829, 13.847], [4.65, 0.233, 13.771], [4.669, 8.358, 13.802], [3.062, 6.032, 14.452], [3.07, 14.127, 14.456], [5.565, 2.027, 15.088], [5.592, 10.045, 15.196], [2.73, 0.032, 14.773], [2.728, 8.088, 14.782], [2.731, 3.985, 14.773], [2.732, 12.065, 14.8], [5.496, 6.01, 14.85], [5.539, 14.14, 14.784], [3.07, 2.004, 15.085], [2.933, 10.078, 15.052], [0.955, 4.061, 15.784], [1.005, 12.365, 15.895], [0.972, 7.83, 15.788], [0.968, 16.047, 15.837], [6.891, 13.152, 17.944], [6.858, 16.462, 18.0], [6.879, 20.112, 18.019], [6.9, 23.305, 17.932], [6.904, 26.275, 18.609], [3.966, 14.199, 17.968], [3.944, 17.487, 18.107], [3.982, 20.623, 17.889], [3.999, 23.942, 17.901], [3.961, 27.088, 18.072], [4.014, 11.385, 20.936], [3.987, 14.552, 20.845], [3.982, 17.841, 20.956], [3.971, 21.038, 20.787], [3.986, 24.221, 20.81], [6.897, 12.347, 21.017], [6.874, 15.479, 21.001], [6.868, 18.664, 20.943], [6.861, 21.887, 21.023], [6.873, 24.952, 21.147], [6.877, 13.027, 23.901], [6.877, 16.256, 23.901], [6.877, 19.484, 23.901], [6.877, 22.713, 23.901], [6.877, 25.941, 23.901], [3.989, 13.834, 23.901], [3.989, 17.063, 23.901], [3.989, 20.292, 23.901], [3.989, 23.52, 23.901], [3.989, 26.749, 23.901], [3.989, 11.413, 26.835], [3.989, 14.642, 26.835], [3.989, 17.87, 26.835], [3.989, 21.099, 26.835], [3.989, 24.327, 26.835], [6.877, 12.22, 26.835], [6.877, 15.449, 26.835], [6.877, 18.677, 26.835], [6.877, 21.906, 26.835], [6.877, 25.134, 26.835]]}, "notes_on_the_results": {"warnings": ["The ceramic's highest atom, from which the height is taken, is one O that stands 0.21 Å higher than the top of the bare face. It needn't have risen alone."]}, "run_times": ["search of a film's placings with PET-MAD (120 atoms): 84 s on 16 vCPUs (AMD EPYC).", "r²SCAN+rVV10 relaxation of a slab, 5 runs (40 to 120 atoms): 76 to 1,069 s each on 16 vCPUs (AMD EPYC, Intel Xeon).", "r²SCAN+rVV10 levels of a slab (120 atoms): 122 s on 16 vCPUs (Intel Xeon)."]}